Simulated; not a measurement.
{"formula": "Cs3La2TbS6", "space_group": "C2/m", "property": "relaxed structure and formation energy", "method": {"name": "r²SCAN+rVV10", "program": "our DFT code"}, "notes": ["A learned potential took the relaxation's first steps, and DFT finished it. No distortion of lower symmetry was looked for, except any that an order of spins or orbitals brings, so the crystal may be unstable against one.", "The hull is built from a list of measured and predicted phases of these elements, in the same method. Most of those were relaxed by a learned potential and then loosely by DFT, which in a few left the potential's cell as it was.", "A label such as Cs1 counts that element's sites, in the structure's order.", "The formation energy is relative to bcc Cs, double hcp La, hcp Tb (taken without spin, though weak 5d moments would lower that metal by about 20 meV per atom in r²SCAN with 4f frozen) and orthorhombic S₈.", "Our list of phases has no other structure of this formula, so none was compared.", "Tb is calculated as trivalent, with its 4f electrons held in the core, so their moment and levels are left out. Its PAW file is pslibrary's, regenerated with an added f projector that was set by agreement with VASP.", "Holding 4f in the core leaves false steps in formation energy from one lanthanide to the next. The energy above the hull mostly cancels these steps. A frozen 4f shell overstates the lanthanides' contraction. In our r²SCAN tests against measured cells, insulators' volumes were typically 2% too large with Pr or Nd and 1 to 2% too small with Dy to Tm, against 0.5% too large with Y, La or Lu.", "The gap in r²SCAN+rVV10 is usually too narrow, but the 4f levels that are left out, above all Pr's and Tb's, can really lie inside a wide gap, and make the real one narrower still."], "values": {"formation_energy_eV_per_atom": -2.182, "energy_above_hull_meV_per_atom": 8, "band_gap_eV": 2.65, "gap_is_direct": false, "least_direct_gap_eV": 2.8, "density_g_per_cm3": 4.57, "volume_Å3_per_atom": 31.12, "magnetic_order_without_4f_moments": "none", "dimensions_of_bonding": 3, "is_polar": false, "nearest_neighbours_Å": {"Tb–S": 2.79, "La–S": 2.91, "Cs–S": 3.48}, "neighbours": {"Cs1": "6 S (4 at 3.48 and 2 at 3.56 Å)", "Cs2": "6 S (4 at 3.48 and 2 at 3.55 Å)", "La": "6 S at 2.91 Å [LaS₆ octahedron, angles 82 to 96°]", "Tb": "6 S (4 at 2.79 and 2 at 2.80 Å) [TbS₆ octahedron, angles 86 to 94°]", "S1": "1 Tb at 2.80 Å, 2 La at 2.91 Å and 3 Cs (2 at 3.48 and 1 at 3.56 Å)", "S2": "1 Tb at 2.79 Å, 2 La at 2.91 Å and 3 Cs (2 at 3.48 and 1 at 3.55 Å)"}, "lowest_mixture_of_other_formulas": [{"formula": "CsLaS2", "space_group": "P6_3/mmc", "share_of_atoms": 0.667, "formation_energy_eV_per_atom": -2.196, "structure_is_by_analogy": true}, {"formula": "CsTbS2", "space_group": "P6_3/mmc", "share_of_atoms": 0.333, "formation_energy_eV_per_atom": -2.178, "structure_is_from": "the Materials Project"}], "energy_above_that_mixture_meV_per_atom": 8}, "structure": {"cell": {"a": 7.328, "b": 12.692, "c": 8.395, "beta": 106.93}, "sites": [["Cs", "2a", 0, 0, 0], ["Cs", "4g", 0, 0.3318, 0], ["La", "4h", 0, 0.1665, 0.5], ["Tb", "2d", 0, 0.5, 0.5], ["S", "4i", 0.2411, 0, 0.6879], ["S", "8j", 0.2231, 0.3392, 0.6869]], "relaxed_in": "r²SCAN+rVV10", "before_relaxation": {"source": "a calculated one from the Alexandria database", "space_group": "C2/m", "cell": {"a": 7.406, "b": 12.828, "c": 8.44, "beta": 107.01}, "sites": [["Cs", "2a", 0, 0, 0], ["Cs", "4g", 0, 0.3325, 0], ["La", "4h", 0, 0.1666, 0.5], ["Tb", "2d", 0, 0.5, 0.5], ["S", "4i", 0.2393, 0, 0.6853], ["S", "8j", 0.2228, 0.3388, 0.6847]]}}, "notes_on_the_results": {"notes": ["Through its 6 S, La shares edges with 3 La and 3 Tb. Through its 6 S, Tb shares edges with 6 La. That count leaves out Cs.", "No moments survive from a start with parallel spins.", "The band gap is indirect, from Γ to the zone-boundary point k = (0, 1, 0). The least direct gap lies at a point near k = (0.5, 0.39, −0.5). Here k is in the reciprocal axes of the conventional cell."], "on_the_method": {"known_error": "On compounds with a large volume per atom in our tests, it missed measured formation enthalpies by 0.06 eV per atom and volumes by 1.7% on average. Its competing phases and elements may have used any of our builds. Put on one zero, their energies agreed within 0.13 meV per atom in nine of ten, but about one magnetic run in fifty ended in another state."}}, "run_times": {"relaxation_and_ground_state": ["The learned potential PET-OMat, first guess at the structure, which DFT may not use (12 atoms): 8 s on 4 vCPUs (Intel Xeon).", "Our DFT code, r²SCAN+rVV10 single point (12 atoms, 30 k-points, spin-polarised): 43 s on 4 vCPUs (Intel Xeon).", "Our DFT code, r²SCAN+rVV10 single point (12 atoms, 100 k-points): 10 s on 16 vCPUs (Intel Xeon).", "Our DFT code, r²SCAN+rVV10 relaxation (12 atoms, 30 k-points, 5 steps): 13 s on 16 vCPUs (Intel Xeon).", "Our DFT code, r²SCAN+rVV10 single point with band energies, 3 runs (12 atoms, 24 k-points): from 10 s (bands at 77 k-points) to 13 s (bands at 51 k-points) on 16 vCPUs (Intel Xeon), summing to 34 s.", "Together these used 19 vCPU-minutes."]}}